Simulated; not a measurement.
{"formula": "SrAl2Ge2O8", "space_group": "P-3", "property": "large polarons", "method": {"name": "r²SCAN, by Fröhlich's model and Feynman's solution of it, from the band masses, the Born charges and the vibrations at Γ", "program": "dft", "known_error": "In our tests on six simple semiconductors and halides, the electrons' coupling lay within 20% of the value that follows from measurements in five (listed by Devreese, arXiv:cond-mat/0004497) and was half of it in CuCl (whose measured phonon we took from memory), and holes, edges of d or f bands and compounds of Pb, Bi or Po weren't tested."}, "notes": ["Masses are in electron masses, at the polar phonons' energy from each band edge, and α is the Fröhlich coupling. The model leaves out short-range forces, which can trap a carrier whatever its α.", "Here k is in the reciprocal vectors of the cell that is given.", "The remaining notes are on the crystal's structure and ground state.", "The gap in r²SCAN is typically 20 to 30% too narrow, by our tests."], "caution": "Some of these results are doubtful; see the notes after them.", "structure": {"cell": {"a": 5.314, "c": 7.766}, "sites": [["Sr", "1a", 0, 0, 0], ["Al", "2d", "1/3", "2/3", 0.2815], ["Ge", "2d", "1/3", "2/3", 0.7194], ["O", "2d", "1/3", "2/3", 0.5006], ["O", "6g", -0.0007, 0.392, 0.1964]], "relaxed_in": "r²SCAN", "starting_structure": "a calculated one, made by putting other elements into a structure from the Materials Project or the Crystallography Open Database and relaxing it with the learned potential PET-OMat"}, "values": {"electron_frohlich_coupling": 2.62, "electron_polaron_binding_meV": 148, "electron_polaron_mass_m_e": 0.76, "hole_frohlich_coupling": 11.9, "hole_polaron_binding_meV": null, "hole_polaron_mass_m_e": null, "mean_longitudinal_polar_phonon_meV": 54}, "ground_state": {"method": "r²SCAN", "program": "dft", "energy_above_hull_meV_per_atom": 12, "magnetic_order": "none"}, "notes_on_the_results": {"notes": ["ε∞ is 2.63 and ε₀ is 6.81, and 1/ε∞ − 1/ε₀, as a mean over directions, is 0.232. The longitudinal polar modes that screen most lie between 20 and 110 meV. One mean stands for them only roughly.", "Electrons, at Γ: the conductivity mass is 0.45, and α uses ⟨√m⟩² = 0.45. Summed over the polar modes, α is 2.62, and with a mean phonon of 54 meV the length √(ħ/2mω) is 12.5 Å. The polaron is bound by 148 meV, and its mass is 0.76.", "Holes, at a point near k = (0.67, −0.33, 0.42): the conductivity mass is 7.9, and α uses ⟨√m⟩² = 9.7. Summed over the polar modes, α is 11.93, and with a mean phonon of 55 meV the length √(ħ/2mω) is 2.7 Å. The polaron is bound by 988 meV, and its mass is 9300. With the band's anisotropy, the coupling is taken to add to the polaron's mass as α = 16.35 would in a round band. By direction and band, the masses run from about 4.9 to 63 or more, so one mass stands for them only roughly. The polaron's binding and mass count as no value, since so strongly coupled a carrier may well trap itself and hop, which a large polaron's model doesn't describe."]}, "run_times": {"this_property": ["r²SCAN DFPT Γ-point phonons, permittivity and Born charges with their ground state (13 atoms, 48 k-points, further k-points of its own for the field's response): 13 s on 16 vCPUs (Intel Xeon).", "r²SCAN single point with band energies, 2 runs (13 atoms, 48 k-points): 6 s (bands at 7 k-points) and 23 s (bands at 77 k-points) on 4 vCPUs (Intel Xeon).", "r²SCAN single point with band energies (13 atoms, 48 k-points, bands at 133 k-points): 7 s on 16 vCPUs (Intel Xeon).", "Together these used 7.3 vCPU-minutes."]}}